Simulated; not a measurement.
{"formula": "CaAu3Ga", "space_group": "Pa-3", "property": "dilute substitutional solute", "of": {"solute": "Ta"}, "method": {"name": "r²SCAN supercell, relaxed in a fixed cell and corrected for its strain", "program": "dft", "known_error": "In pure non-magnetic metals, plain r²SCAN missed 22 measured heats of solution by 0.13 eV on average and up to 0.5, 32 changes of volume by 0.6 Å³ and up to 3.8, with transition metals' the worst, and 18 bindings with a vacancy by 0.07 eV and up to 0.2, and all three heats at saturation were 0.3 to 0.7 eV too high; no compound was checked."}, "notes": ["One atom of Ta took the place of one of Ga or Ca or Au in a supercell of 80 atoms that repeats every 13.0 Å, and the atoms were relaxed in the fixed cell. Each of three unlike sites was calculated.", "The values leave out spin–orbit coupling."], "structure": {"cell": {"a": 9.196}, "sites": [["Ca", "8c", 0.1103, 0.1103, 0.1103], ["Au", "24d", 0.0711, 0.737, 0.1327], ["Ga", "8c", 0.384, 0.384, 0.384]], "relaxed_in": "r²SCAN", "starting_structure": "a measured one from the Crystallography Open Database"}, "values": {"replaces": "Ga", "heat_of_solution_from_its_element_eV": 0.98, "chemical_potential_of_the_replaced_atom_for_that_heat_from_its_element_eV": -0.59, "heat_of_solution_at_saturation_eV": 1.19, "change_of_volume_Å3_per_solute_atom": 1.7}, "ground_state": {"method": "r²SCAN", "program": "dft", "energy_above_hull_meV_per_atom": 0, "magnetic_order": "none"}, "notes_on_the_results": {"notes": ["Its heat of solution on Ga is 0.98 eV, counted from bcc Ta (space group Im-3m). That is for the growth of the host that favours the solute most, with a chemical potential, counted from the element at 0 K, of −0.59 eV for Ga, in equilibrium with solid CaAu₂ from the Materials Project and solid Ca₂Au₇ (structure by analogy). The heat would be 1.09 eV on Ca and 2.12 eV on Au, in the growth that favours each. So those differences needn't be site preferences. The Ta prefers the site of Ga to that of Ca by 0.68 eV where the host is grown poorest in Ga, the site of Ca to that of Ga by 0.03 eV where it is poorest in Ca, and the site of Ga to that of Ca by 0.83 eV where it is poorest in Au. At saturation the heat on Ga is 1.19 eV, with chemical potentials, counted from the elements at 0 K, of −0.21 eV for Ta and −0.59 eV for Ga, in equilibrium with solid Ta₃Ga₂ from the Materials Project, solid CaAu₂ from the Materials Project and solid Ca₂Au₇ (structure by analogy). That heat depends on how stable solid Ca₂Au₇ really is, for which only a predicted structure was used. The higher the heat at saturation, the less dissolves.", "With the Ta on Ga, relaxing moves the nearest atoms: 6 Au by between 0.29 Å inwards and 0.22 Å outwards. The Ta ends 0.69 Å off the site, and as nearest neighbours has 9 Au at 2.66 to 3.04 Å and 1 Ga at 2.92 Å. By the cell's stress and the host's bulk modulus, each atom of Ta would swell the crystal by 1.7 Å³, or 9% of a mean atom's volume. The solute is set against the supercell relaxed without it, which lies 0.04 eV above the undistorted crystal. The Ta has next to no moment.", "On Ca the Ta would change the volume by −7.5 Å³, has a moment of 0.44 μB, and has 12 Au at 2.91 to 3.75 Å, 3 Ga at 3.13 Å and 1 Ca at 3.59 Å. On Au it would change the volume by +0.6 Å³, has next to no moment, and has 2 Ga at 2.68 to 2.78 Å, 6 Au at 2.74 to 2.99 Å and 2 Ca at 3.19 Å.", "No site between the atoms was calculated. Each cell was relaxed again after the Ta had been pushed 0.3 Å off its place, so that no symmetry could hold it. That gained no more than 0.02 eV. A lower form may still have been missed. Zero-point motion and the entropy of vibrations are left out."]}, "run_times": {"this_property": ["Choice of a supercell: 1 s on 16 vCPUs (AMD EPYC).", "r²SCAN single point, 12 runs: from 27 s (40 atoms, 250 k-points) to 25 min (80 atoms, 5×5×5 k-mesh, spin-polarised) on 16 vCPUs, summing to 80 min.", "r²SCAN relaxation in a fixed cell, 10 runs (80 atoms, 2×2×2 k-mesh): from 47 s (4 steps) to 3.9 min (6 steps) on 16 vCPUs, summing to 21 min.", "Together these used 27 vCPU-hours.", "Its runs, timed or not, include those on the perfect crystal, but not any shared ones behind its elements' energies and its competing phases."]}}